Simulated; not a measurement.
{"formula": "Cs2NaVSe4", "space_group": "P2_1/m", "property": "electric field gradients and quadrupole couplings", "method": {"name": "r²SCAN+rVV10", "program": "dft", "known_error": "In our tests on 74 crystals, 83 quadrupole couplings of various elements lay typically 10% from the measured ones, and within 25% four times in five, though small ones can be far off."}, "notes": ["The gradients are for atoms at rest. Vzz is the tensor's principal value of largest size. A coupling is the size of eQVzz/h, for the isotope's tabulated quadrupole moment Q (Stone, IAEA, INDC(NDS)-0833, 2021). A site's number counts its element's sites in the structure's order.", "The remaining notes are on the crystal's structure and ground state.", "The gap in r²SCAN+rVV10 is typically 20 to 30% too narrow, by our tests."], "values": {"sites": {"Cs1": {"Vzz_1e21_V_per_m2": 6.23, "asymmetry": 0.04, "isotope": "133Cs", "quadrupole_coupling_size_MHz": 0.517, "highest_NQR_line_MHz": 0.111}, "Cs2": {"Vzz_1e21_V_per_m2": -3.61, "asymmetry": 0.74, "isotope": "133Cs", "quadrupole_coupling_size_MHz": 0.3, "highest_NQR_line_MHz": 0.06}, "Na": {"Vzz_1e21_V_per_m2": 0.63, "asymmetry": 0.39, "Vzz_axis": "towards a neighbouring Se", "isotope": "23Na", "quadrupole_coupling_size_MHz": 1.57, "highest_NQR_line_MHz": 0.807}, "V": {"Vzz_1e21_V_per_m2": -0.68, "asymmetry": 0.79, "isotope": "51V", "quadrupole_coupling_size_MHz": 0.853, "highest_NQR_line_MHz": 0.17}, "Se1": {"Vzz_1e21_V_per_m2": 3.04, "asymmetry": 0.58}, "Se2": {"Vzz_1e21_V_per_m2": 4.13, "asymmetry": 0.43}, "Se3": {"Vzz_1e21_V_per_m2": 3.66, "asymmetry": 0.32}}}, "structure": {"cell": {"a": 7.244, "b": 7.375, "c": 10.017, "beta": 89.72}, "sites": [["Cs", "2e", 0.1039, 0.25, 0.166], ["Cs", "2e", 0.6959, 0.25, 0.5131], ["Na", "2e", 0.5906, 0.25, 0.9665], ["V", "2e", 0.2193, 0.25, 0.7392], ["Se", "2e", 0.1951, 0.25, 0.515], ["Se", "2e", 0.9313, 0.25, 0.8287], ["Se", "4f", 0.3776, -0.0023, 0.8046]], "relaxed_in": "r²SCAN+rVV10", "starting_structure": "a guess, made by putting other elements into another crystal's structure, and relaxing or resizing it with learned potentials"}, "ground_state": {"method": "r²SCAN+rVV10", "program": "dft", "energy_above_hull_meV_per_atom": 0, "magnetic_order": "none"}, "run_times": {"this_property": ["r²SCAN+rVV10 single point with electric field gradients (16 atoms, 72 k-points): 25 s on 16 vCPUs (Intel Xeon)."]}}